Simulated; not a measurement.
{"formula": "LiCdP", "space_group": "F-43m", "property": "relaxed structure and ground state", "method": {"name": "vdW-DF3-opt2", "program": "VASP 6.6.1", "in_general": "The crystal is relaxed with density functional theory in VASP, a plane-wave PAW code, using vdW-DF3-opt2, a nonlocal van der Waals functional, with spin. DFT starts from a learned potential's guess (PET-MAD or PET-OMat) where that lies near the starting structure, and from the starting structure too where the guess goes far. A few collinear magnetic orders are tried wherever a moment survives, and the relaxation keeps the starting symmetry unless such an order lowers it. All this is at 0 K, for perfectly ordered crystals, without zero-point energy, spin–orbit coupling or a Hubbard U. VASP gives the energies, forces and stresses, and our own optimiser moves the atoms and the cell, with the stress corrected for the finite cutoff."}, "values": {"volume_Å3_per_atom": 18.7, "density_g_per_cm3": 4.45, "formation_energy_eV_per_atom": -0.477, "band_gap_eV": 0.57, "least_direct_gap_eV": 0.57, "magnetic_order": "none"}, "structure": {"cell": {"a": 6.077}, "sites": [["Li", "4a", 0, 0, 0], ["Cd", "4b", 0.5, 0.5, 0.5], ["P", "4c", 0.25, 0.25, 0.25]], "relaxed_in": "vdW-DF3-opt2", "starting_structure": "a calculated one from the Open Quantum Materials Database", "before_relaxation": {"space_group": "F-43m", "cell": {"a": 6.094}, "sites": [["Li", "4a", 0, 0, 0], ["Cd", "4b", 0.5, 0.5, 0.5], ["P", "4c", 0.25, 0.25, 0.25]]}}, "notes_on_the_results": {"notes": ["Relaxed LiCdP: space group F-43m, 3 atoms in the primitive cell, 18.70 Å³ per atom, 4.45 g/cm³", "Neighbours: Li has 4 P at 2.63 Å and 6 Cd at 3.04 Å [LiP₄ tetrahedron]. Cd has 4 P at 2.63 Å and 6 Li at 3.04 Å [CdP₄ tetrahedron]. P has 4 Li at 2.63 Å and 4 Cd at 2.63 Å [PLi₄Cd₄ cube].", "Formation energy: −0.477 eV per atom, from bcc Li (space group Im-3m), hcp Cd (space group P6_3/mmc) and black P (space group Cmce; measured enthalpies usually start from red P or else from white P, which lies higher).", "Magnetism: no moments survive from a start with parallel spins.", "Band gap (vdW-DF3-opt2): 0.57 eV, direct, at Γ."]}, "run_times": {"this_calculation": ["The learned potential PET-MAD, first guess at the structure, which DFT may not use (3 atoms): 7 s on 4 vCPUs (AMD EPYC).", "VASP, vdW-DF3-opt2 single point, 3 runs (3 atoms): from 15 s (8×8×8 k-mesh) to 18 s (7×7×7 k-mesh) on 16 vCPUs (Intel Xeon), summing to 50 s.", "The learned potential PET-OMat, finite-difference Hessian to precondition DFT's relaxation (3 atoms): 9 s on 4 vCPUs (Intel Xeon).", "VASP, vdW-DF3-opt2 relaxation (3 atoms, 6×6×6 k-mesh, 3 steps): 27 s on 16 vCPUs (AMD EPYC).", "VASP, vdW-DF3-opt2 single point with band energies (3 atoms, 7×7×7 k-mesh, bands at 91 k-points): 22 s on 16 vCPUs (AMD EPYC).", "Together these used 27 vCPU-minutes."]}}